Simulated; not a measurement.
{"formula": "GaAlAsP", "space_group": "R3m", "property": "effective masses", "method": {"name": "r²SCAN without spin–orbit coupling or phonons, as the bare bands' conductivity masses, averaged over each edge's carriers at 300 K", "program": "The DFT code and BoltzTraP2 26.3.1", "known_error": "In our tests against HSE06 with spin–orbit coupling, r²SCAN's mean masses were 8% off for the electrons of 12 semiconductors and 13% off for the holes of nine, which were mostly too light."}, "notes": ["A carrier's mass is the harmonic mean over directions.", "The distance to the next band is the least at one k-point, among the states within 0.1 eV of the edge.", "Spin–orbit coupling splits a degenerate valence top, and can make the holes' density-of-states mass lighter.", "The remaining notes are on the crystal's structure and ground state.", "The gap in r²SCAN is typically 20 to 30% too narrow, by our tests."], "structure": {"cell": {"a": 3.937, "c": 19.294}, "sites": [["Ga", "3a", 0, 0, 0], ["Al", "3a", 0, 0, 0.4957], ["As", "3a", 0, 0, 0.8729], ["P", "3a", 0, 0, 0.3728]], "relaxed_in": "r²SCAN", "starting_structure": "a calculated one from the Alexandria database"}, "values": {"electron_mass_mₑ": 0.29, "electron_masses_by_direction_mₑ": {"in the ab plane": 0.33, "along c": 0.23}, "electron_density_of_states_mass_mₑ": 0.7, "effective_density_of_conduction_states_at_300_K_per_cm3": 1.5e+19, "conduction_bottom_at": "Γ", "distance_to_the_next_conduction_band_eV": 0.14, "hole_mass_mₑ": 0.46, "hole_masses_by_direction_mₑ": {"in the ab plane": 0.37, "along c": 0.91}, "hole_density_of_states_mass_mₑ": 1.3, "effective_density_of_valence_states_at_300_K_per_cm3": 3.7e+19, "valence_top_at": "Γ", "distance_to_the_next_valence_band_eV": 0.0}, "ground_state": {"method": "r²SCAN", "program": "dft", "energy_above_hull_meV_per_atom": 32, "magnetic_order": "none"}, "notes_on_the_results": {"notes": ["Two bands meet at the valence top."]}, "run_times": {"this_property": ["r²SCAN single point with band energies, 6 runs (4 atoms, 108 k-points): from 2 s (bands at 1 k-point) to 6 s (bands at 320 k-points) on 4 vCPUs (AMD EPYC), summing to 27 s.", "BoltzTraP2, band interpolation and Boltzmann transport (4 atoms, 5 bands, 602 irreducible k-points): 12 s on 4 vCPUs (AMD EPYC).", "Together these used 2.6 vCPU-minutes."]}}